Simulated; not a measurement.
{"formula": "C19H15ClN2O", "space_group": "P-1", "property": "spin–orbit splittings at the band edges", "method": {"name": "r²SCAN with spin–orbit coupling", "program": "dft", "known_error": "In our tests on 11 semiconductors with no atom heavier than tellurium, r²SCAN's split-off energies were typically 5% under the measured ones (in Carrier and Wei, arXiv:cond-mat/0403409), while its gaps are usually too narrow, and its spin splittings have had only one test against measurement (Sakano et al., arXiv:1205.3005)."}, "notes": ["The bands, and so the gap, were made self-consistent with spin–orbit coupling, with no atom moved.", "The crystal has an inversion, which with time reversal keeps every level twofold, so no band's spins are split.", "Coordinates of k are in the reciprocal axes of the conventional cell.", "The remaining notes are on the crystal's structure and ground state.", "In a crystal of molecules, the gap in r²SCAN+rVV10 was typically 35 to 45% narrower than by G₀W₀ in our tests."], "structure": {"cell": {"a": 5.839, "b": 8.156, "c": 15.855, "alpha": 99.93, "beta": 92.48, "gamma": 99.91}, "sites": [["C", "2i", 0.007, 0.159, 0.3418], ["C", "2i", 0.0597, 0.7363, 0.591], ["C", "2i", 0.1256, 0.0105, 0.3338], ["C", "2i", 0.1828, 0.6245, 0.6268], ["C", "2i", 0.1811, 0.6686, 0.7133], ["C", "2i", 0.2154, 0.8759, 0.1975], ["C", "2i", 0.2388, 0.2131, 0.6741], ["C", "2i", 0.226, 0.7097, 0.0501], ["C", "2i", 0.2756, 0.1569, 0.5877], ["C", "2i", 0.3197, 0.0148, 0.2714], ["C", "2i", 0.3171, 0.1244, 0.9561], ["C", "2i", 0.3312, 0.8346, 0.1198], ["C", "2i", 0.3468, 0.6675, 0.9787], ["C", "2i", 0.3529, 0.6534, 0.3966], ["C", "2i", 0.4115, 0.336, 0.7249], ["C", "2i", 0.3882, 0.5991, 0.3108], ["C", "2i", 0.4248, 0.2493, 0.0235], ["C", "2i", 0.44, 0.0827, 0.8852], ["C", "2i", 0.4776, 0.2239, 0.5531], ["H", "2i", 0.0233, 0.7389, 0.5241], ["H", "2i", 0.0484, 0.6458, 0.0527], ["H", "2i", 0.1474, 0.0597, 0.5479], ["H", "2i", 0.1395, 0.0607, 0.9586], ["H", "2i", 0.1894, -0.0028, 0.3976], ["H", "2i", 0.2628, 0.525, 0.593], ["H", "2i", 0.2501, 0.6225, 0.7669], ["H", "2i", 0.1956, 0.5996, 0.423], ["H", "2i", 0.2656, 0.5705, 0.9252], ["H", "2i", 0.2548, 0.506, 0.2707], ["H", "2i", 0.3623, 0.1375, 0.2519], ["H", "2i", 0.3876, 0.3761, 0.7921], ["H", "2i", 0.3538, -0.0137, 0.8325], ["H", "2i", 0.4794, 0.9875, 0.3001], ["H", "2i", 0.5025, 0.1798, 0.486], ["O", "2i", 0.0664, 0.8006, 0.7336], ["N", "2i", 0.0181, 0.7903, 0.2125], ["N", "2i", 0.037, 0.1466, 0.7075], ["Cl", "2i", 0.2713, 0.3006, 0.1129]], "relaxed_in": "r²SCAN+rVV10", "starting_structure": "a measured one from the Crystallography Open Database"}, "values": {"r²SCAN_gap_without_the_coupling_eV": 2.34, "r²SCAN_gap_with_the_coupling_eV": 2.34, "valence_top_at": "zone-boundary point k = (0.5, −0.5, 0)", "conduction_bottom_at": "zone-boundary point k = (0.5, −0.5, 0.5)", "valence_spin_splitting_meV": 0, "valence_spin_splitting_coefficient_α_eV_Å": 0, "conduction_spin_splitting_meV": 0, "conduction_spin_splitting_coefficient_α_eV_Å": 0}, "ground_state": {"method": "r²SCAN+rVV10", "program": "dft", "energy_above_hull_meV_per_atom": 274, "magnetic_order": "none"}, "notes_on_the_results": {"notes": ["Without the coupling, neither edge is a threefold level that lies clear of the other bands, so no split-off energy is given.", "The remaining notes are on the crystal's structure and ground state.", "Its volume ends 8% smaller than in the measured structure from which it began. The calculation leaves out thermal and zero-point expansion."]}, "run_times": {"this_property": ["r²SCAN single point, 2 runs (76 atoms): 22 s (18 k-points) and 44 s (64 k-points) on 16 vCPUs (Intel Xeon).", "r²SCAN single point with band energies, 3 runs (76 atoms, 18 k-points): from 23 s (bands at 15 k-points) to 60 s (bands at 74 k-points) on 16 vCPUs (Intel Xeon), summing to 2.1 min.", "r²SCAN+SOC single point with band energies (76 atoms, 18 k-points, with a search for the band edges over many further k-points): 51 s on 16 vCPUs (Intel Xeon).", "Together these used 66 vCPU-minutes."]}}